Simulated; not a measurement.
{"formula": "Y3NiPt2In3", "space_group": "P-62m", "property": "Bader charges", "method": {"name": "r²SCAN, with Bader's analysis of the density", "program": "our DFT code", "known_error": "In our tests on over 100 crystals, our DFT code's and VASP's mean charges of an element differed by 0.01 e in the median, and by about 0.3 e at most, in perchlorates, where our DFT code's match a calculation with all the electrons."}, "notes": ["A Bader charge is not an oxidation state: in a salt it's usually smaller, and in an alloy it also counts how the atoms share the space.", "Our own script averages the atoms' charges, and gives any maximum of the density on a bond between two like atoms of a non-metal or metalloid to those atoms.", "Electrons between the atoms, as in an electride, count as an atom's unless the density has a maximum there.", "The values leave out spin–orbit coupling."], "structure": {"cell": {"a": 7.625, "c": 3.759}, "sites": [["Y", "3f", 0.4107, 0, 0], ["Ni", "1a", 0, 0, 0], ["Pt", "2d", "1/3", "2/3", 0.5], ["In", "3g", 0.7532, 0, 0.5]], "relaxed_in": "r²SCAN", "starting_structure": "a calculated one from the Open Quantum Materials Database"}, "values": {"mean_charges_e": {"Y": 1.72, "Ni": -0.87, "Pt": -1.89, "In": -0.17}, "mean_basin_volumes_Å3": {"Y": 15.2, "Ni": 17.7, "Pt": 28.7, "In": 22.8}}, "ground_state": {"method": "r²SCAN", "program": "our DFT code", "energy_above_hull_meV_per_atom": 0, "magnetic_order": "none"}, "run_times": {"this_property": ["Our DFT code, r²SCAN single point with Bader charges (9 atoms, 637 k-points): 42 s on 4 vCPUs (AMD EPYC)."]}}